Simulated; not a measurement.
{"film": "NbSi2", "face": "NbSi₂(10-12)", "precursor": "NbBr5", "co_reactants": ["SiCl4", "H2"], "about": "A calculated cycle of thermal atomic layer deposition (ALD), in growth on one face of the film itself, so it says nothing of nucleation on another material. Its values are calculated, and use a measurement only where they say so. The precursor and the process may never have been tried, and volatility wasn't calculated. * marks an adsorbed species, (g) a gas and (s) a solid. Formulas show which atoms are joined, and no multiple bonds.", "caveat": "In rev-vdW-DF2's tests of this slab with Cl, CO and an adatom, a finer k-mesh than the energies' moved an energy of adsorption by up to 0.006 eV (0.5%), a wider cell (where the site was the same) by 0.01 eV (1.0%), and more held layers by 0.03 eV (2.5%), where the percentages are of those energies' mean size.", "series": ["Thermal ALD on NbSi₂(10-12) with SiCl4 and then H2, in which the metal's precursor changes", "Thermal ALD on NbSi₂(10-12) from NbBr5, in which the co-reactant changes", "Thermal ALD from NbBr5 and SiCl4 and then H2, in which the film or its face changes"], "conditions": "NbBr5 at 10 Pa for 2 s, then SiCl4 at 100 Pa for 10 s, then H2 at 100 Pa for 10 s, each followed by 5 s in vacuum.", "method": {"slab": "The slab was cut from the crystal at rev-vdW-DF2's lattice (a = 4.810, c = 6.607 Å), and is 7.6 Å thick, with its lowest 52% of atoms held and Si outermost. In rev-vdW-DF2 it had the lowest surface energy, by only 1 to 3%, of 24 endings of 6 low-index faces that aren't polar, each in its smallest cell, at chemical potentials midway between those of the film's equilibria with its two neighbouring solids.", "dft": "Plane-wave PAW DFT in our DFT code. Each adsorbed fragment and each step was calculated alone on a slab about 11 to 14 Å wide. Learned potentials proposed poses and paths, and rev-vdW-DF2 gave the structures and the adsorbates' harmonic vibrations. r²SCAN+rVV10, optB88-vdW and RPBE are single points on those. optB88-vdW is close kin to rev-vdW-DF2, so their agreement shows little. RPBE has no dispersion, and can leave a molecule unbound on those structures, which acts as a false barrier to its landing, so its kinetics means little for bulky precursors.", "network": "The steps were listed by rule: the loss of each ligand, the scissions of small fragments, chosen transfers of H and of ligands, and the ways to volatile products. A step outside that list may be faster. A metal complex or silane that any of our cycles doses is taken only in the pose in which it lands, even where a step makes it on the face. Some have a form that is lower by 0.2 to about 2 eV, so such a step can be far too slow.", "rates": "Harmonic transition-state theory, on the adsorbates' own modes less a saddle's lowest, with those under 50 cm⁻¹ raised to that, and ideal gases with their full entropy. There's no tunnelling, and equivalent paths count once. Diffusion and a molecule's landing in its adsorbed state are assumed to have no barrier. An atom joins or leaves a solid, with no barrier, as a bare adatom. On a flat face a lone one usually lies well above the solid, so the last ligand may leave more easily at a real step or island. A metal atom can also do so with one of the face's O, as at a kink, and in a further run with one halogen. Either can give etching, which may or may not be real. Where DFT's layers of a compound film's own elements, or of Al or Zn, gather into islands, atoms also pass straight between those and the solids, which can speed etching as well as growth, though a step's values are a lone adatom's. Other atoms first have to leave theirs.", "simulation": "Our own mean-field rate equations, with 15 sites a nm² and nothing fitted to measurements, ran from the clean face for up to 100 cycles. Residues can go on building up for thousands, so even a growth that isn't marked as still changing may later fall, or stop. By-products never return, one with a metal, Si or B but no C or H leaves no faster than its vapour pressure in that functional allows (where it isn't also a reactant, and the calculated solids and 100 Pa of O2 can make it up; RPBE's is often many powers of ten above the others', and can give false etching), and the face keeps its structure. In a cycle, residues stay on top and block the face, and a solid that their chemical potentials favour is only noted. The precursor was also run by itself, on the steps that all its cycles on this face share, and once more with its metal's carbides, nitrides, oxides and phosphides free to grow and one atomic layer of the film within reach. Any carbon of its own can also become graphite, with no barrier, in a third such run, and in no other. In those three its own O, and its N except on a nitride, are crowded as its other fragments are. No other solid has a surface of its own, so the model can miss the growth of an oxide that ends a real window. The cycles ended sooner only where they repeated exactly, or were very slow to integrate. Any others are marked as still changing if their deposit varied by over 5% plus 0.005 atoms a nm² in the last 30, unless they swing. A swing's mean can depend on the time steps. The metal and each calculated compound of the film's two elements can grow, with no barrier to nucleation or to mixing, though a bare metal atom reaches a compound only through its pure solid, and one atomic layer of the earlier film can react in each cycle, or in the whole of a reactant's run by itself. Many windows rest on that depth. Si or B that nothing takes up stays adsorbed, so its dose limits itself by assumption. Bare foreign adatoms that are under 1e-20 a site name no solid, unless the face also holds islands of them, or bare carbon chains.", "crowding": "A fragment's binding weakens as in DFT's layers of it, or of one with the same two or more atoms other than H, and steeply beyond the densest, which a small cell can make too sharp for a large ligand. Any other, and NH3, is raised by the layer's spreading pressure times its van der Waals footprint, and if it's volatile by at most its binding. Any attraction in DFT's layers is left out, unless single atoms gather into islands. A gas with a calculated vapour pressure counts as volatile above 1e-4 Pa, a sharp switch that can itself start or stop the growth. Only this cycle's own layers lend their curves, so another cycle on this face may crowd the same fragment differently. A molecule that may lie on top of the layer takes almost no room, so one that evaporates slowly can pile up past a layer. A metal complex's saddle is raised as its reactants are, and any other by the mean of its two sides. There are no hydrogen bonds between unlike species, so NH3 and H2O are hindered too much. In 5678 of our rev-vdW-DF2 calculations of a fragment or a saddle in a layer of another, made after this rule was chosen, the mean rise was 0.52 eV, and 0.80 eV by this rule, whose mean error was 0.50 eV (77% of the rises' mean size). 40% of those layers were of O, CO, Cl or F, and 75% on pure metals. A full layer can jam, since a step's products need their whole size in it, which can give a false lack of growth. Growth can be very sensitive to those sizes: making one residue 7% smaller cut one cycle's a hundredfold, and giving fragments that differ only in H their own sizes, in place of one, moved some onsets by over 200 K, in several functionals alike. The model also assumes that H crowds only H, that bare metal atoms crowd only each other, that a co-reactant's own O, N, halogen, Si, B, Al or Zn species crowd only each other (but for O beside a halide or oxide precursor), and that all the rest crowd each other. In DFT's layers those groups do crowd each other. The assumption stands in for a real layer's defects and for reactions on top of it, so the groups' amounts can add up to more than a real face holds. One further run has a single group."}, "checks_against_measurements": ["This model missed our pass mark against published processes (70% of each outcome right, and temperatures within 50 K, better than guessing their median and 75% in order). So did an earlier version, whose cases guided its changes. It ran at its own doses, on flat faces, and is fitted to no case, but wasn't built blind to any. Growth counted, self-limited or not, at any temperature that the paper tried, unless one foreign solid stayed favoured. The figures are rev-vdW-DF2's. Its new cases are too few for a pass. Of 6 processes that grew the metal, it grew it in 3, but all of those are just old cases with one more dose. In 6 that grew an oxide or a nitride, it grew no metal, but nothing else either. For 7 precursors, its temperatures of decomposition were a mean 219 K from the published ones (42% of the absolute temperature; +162 K with its sign), or 120 K (23%; +40 K) if their carbon can become graphite, against 85 K for guessing their median. Many of the published ones are only upper bounds, and one is disputed. On the old cases, which are no test of the changes, it grew the metal in 19 of the 24 that did (RPBE in 4, and rev-vdW-DF2 in 2 if every adsorbate crowds every other), and wrongly in 3 of the 11 that didn't. It was off by 78 K (16%; +58 K) in 18 lowest reported temperatures of growth, against 47 K for guessing, and by 267 K (50%; +255 K) in 8 of decomposition, or 126 K (24%; +37 K) with graphite, against 86 K. Temperatures outside 50 to 650 °C count as those ends, and without graphite 9 of the 15 precursors didn't decompose below 650 °C. Most of the processes that grew the metal burn the ligands of Ru, Rh or Ir, and none confirms the model's growth from a chloride, or of a silicide or an aluminide.", "Against the tabulated enthalpies of 26 whole reactions of 12 precursors (halides, carbonyls and RuO₄), for each molecule of precursor, the mean absolute error was 1.57 eV (47% of the mean size) in rev-vdW-DF2, 1.59 (47%) in r²SCAN+rVV10, 1.94 (57%) in optB88-vdW and 1.76 (52%) in RPBE. Every one was too far uphill in every method, so the methods' spread doesn't show this error. VASP repeated three of them in all but RPBE, and was a further 0.05 to 0.36 eV uphill (2% to 13% of the error). In rev-vdW-DF2, 93 differences between them of over 0.3 eV (5.1 on average) were 15% off, and 95% had the right sign. So rev-vdW-DF2 missed our pass mark (0.5 eV and 15%). For 3 that burn two precursors' ligands, the mean absolute error was 5.53 eV (8.9% of the mean size) in rev-vdW-DF2, 4.46 (7.1%) in r²SCAN+rVV10, 5.67 (9.1%) in optB88-vdW and 4.88 (7.8%) in RPBE. So rev-vdW-DF2 missed our pass mark (the same).", "Against 15 barriers of small molecules on Ru, Rh, Ir and NiAl, derived from measurements (three are those of functionals that match molecular beams, one of them RPBE), the mean absolute error was 0.41 eV (46% of the mean size) in rev-vdW-DF2, 0.50 (55%) in r²SCAN+rVV10, 0.35 (39%) in optB88-vdW and 0.16 (18%) in RPBE. On average rev-vdW-DF2 put the 7 from the gas 0.56 eV (77%) too low, the 5 splittings on the surface 0.29 eV (31%) too low and the 3 recombinations 0.28 eV (22%) too high. In rev-vdW-DF2, 29 differences between them of over 0.2 eV (0.87 on average) were 58% off, and 86% had the right sign. So rev-vdW-DF2 missed our pass mark (0.2 eV and 25%, with differences under 50% off and 85% right in sign). RPBE met it. Trends between faces are barely tested. No measured case had a halogen, a precursor or a large ligand, or was on Mo or a silicide.", "Against 9 binding energies of H, O and small molecules on Ru, Rh and Ir, derived from measurements, the mean absolute error was 0.33 eV (29% of the mean size) in rev-vdW-DF2, 0.49 (43%) in r²SCAN+rVV10, 0.33 (29%) in optB88-vdW and 0.29 (25%) in RPBE. In rev-vdW-DF2, all of them were too strong. RPBE's error is mostly that of NH₃ and two alkanes, which it binds too weakly or not at all. In rev-vdW-DF2, 7 differences between them of over 0.2 eV (0.61 on average) were 25% off, and 100% had the right sign. So rev-vdW-DF2 missed our pass mark (0.2 eV and 25%, with differences under 50% off and 85% right in sign). Trends between faces are barely tested. No measured case had a halogen, a precursor or a large ligand, or was on Mo or a compound."], "this_network": {"fragments": 50, "steps": {"with a saddle": 60, "with no saddle on their lowest proposed path": 5, "with an estimated top": 4, "dropped, since a fragment of theirs falls apart by itself": 2}, "layers": 8}, "how_steps_are_given": "Each functional's list is the reaction energy and the barrier (electronic, in eV), and log10 of the rate constant per second at 200, 300 and 400 °C. All are for the bare face, and count from reactants that lie apart, so crowding changes them. A rate is the constant times each reactant's coverage, and a landing's is for one site at its dose's pressure. The bonds and the prefactor are rev-vdW-DF2's, and the prefactor goes with the electronic barrier at 300 °C. The lists of fastest steps rank only scissions, chosen transfers and desorption, and not additions or most other reverse steps, which may be faster.", "cycle": {"simulation": "rev-vdW-DF2's at 400 °C", "outcome": "etching; a dose converts or removes nearly all of the main solid within reach, so the amounts may depend on that assumed depth", "route": "A closed route for one unit of film, which doesn't run at any useful rate. It's pieced together from the commonest steps in any of that simulation's cycles, with a preference for taking up a co-reactant and for ordinary by-products.", "net": {"reaction": "NbBr5(g) + 2 SiCl4(g) + 13/2 H2(g) → NbSi2(s) + 5 HBr(g) + 8 HCl(g)", "electronic energy, and free energy at 200, 300 and 400 °C with each gas at 1 bar, in eV": {"rev-vdW-DF2": [7.93, 5.21, 4.65, 4.1], "r²SCAN+rVV10": [8.5, 5.77, 5.22, 4.67], "optB88-vdW": [8.9, 6.17, 5.61, 5.07], "RPBE": [7.33, 4.6, 4.04, 3.5]}, "agreement": "The functionals agree on the sign at 300 °C, where they differ by up to 1.57 eV, or 32% of its mean size.", "by_other_methods": {"about": "Enthalpy at 298 K, partly from measurement. The gases and the solid's free atoms are in each method, in Gaussians, with rev-vdW-DF2's vibrations. The atoms condense by their elements' measured enthalpies of sublimation (CRC Handbook, 2000), and a compound forms from its elements in rev-vdW-DF2. It has no spin–orbit coupling, whose lowering of a heavy atom would put deposition further downhill. No rate or simulation uses it. Against the tabulated enthalpies of 12 reductions of gaseous halides and oxides by H₂, the mean absolute error was 0.46 eV (20% of the mean size) in ωB97M-V, 0.55 (23%) in ωB97M(2) and 0.35 (15%) in CCSD(T). So ωB97M-V missed our pass mark (0.5 eV and 15%). On the 26 reactions by which the slabs' methods were checked, the mean absolute error was 0.72 eV (21% of the mean size) in ωB97M-V, 0.85 (25%) in ωB97M(2) and 0.32 (9.4%) in CCSD(T). On the 3 that burn ligands, the mean absolute error was 1.68 eV (2.7% of the mean size) in ωB97M-V, 1.68 (2.7%) in ωB97M(2) and 0.32 (2.1%) in CCSD(T) (on the 1 that gave a value). No scored case had Rh or Ir.", "enthalpy_at_25_°C_eV": {"CCSD(T)": 6.75, "ωB97M-V": 6.58, "ωB97M(2)": 7.09}}}, "doses": [{"dose": "NbBr5", "sum": "NbBr5(g) + 2 Si* → NbSi2(s) + 5 Br*", "steps": [{"step": "NbBr5(g) → NbBr5*", "rev-vdW-DF2": [-2.9, 0.0, 3.6, 3.5, 3.5], "r²SCAN+rVV10": [-2.97, 0.0, 3.6, 3.5, 3.5], "optB88-vdW": [-2.74, 0.0, 3.6, 3.5, 3.5], "RPBE": [-1.08, 0.0, 3.6, 3.5, 3.5]}, {"step": "NbBr5* → NbBr4* + Br*, with no saddle by assumption", "note": "Many starts of NbBr5* fell apart as they relaxed on the learned potential PET-MAD, so the simulation lets it split and rejoin with no saddle, beside any path that has one. DFT didn't test that.", "reaction_energy_eV": {"rev-vdW-DF2": -0.97, "r²SCAN+rVV10": -1.09, "optB88-vdW": -0.92, "RPBE": -1.0}}, {"step": "NbBr4* → NbBr3* + Br*", "rev-vdW-DF2": [-0.6, 0.13, 11.1, 11.3, 11.5], "r²SCAN+rVV10": [-0.83, 0.11, 11.3, 11.5, 11.7], "optB88-vdW": [-0.65, 0.14, 11.1, 11.3, 11.5], "RPBE": [-0.64, 0.12, 11.3, 11.5, 11.6], "bonds_at_the_saddle": "Nb–Br 3.33 Å", "log10_prefactor": 12.5}, {"step": "NbBr3* → NbBr2* + Br*", "rev-vdW-DF2": [-0.19, 0.36, 9.0, 9.7, 10.2], "r²SCAN+rVV10": [-0.04, 0.56, 6.9, 7.9, 8.6], "optB88-vdW": [-0.11, 0.38, 8.8, 9.5, 10.0], "RPBE": [0.16, 0.31, 9.6, 10.1, 10.5], "bonds_at_the_saddle": "Nb–Br 3.38 Å", "log10_prefactor": 12.8}, {"step": "NbBr2* → NbBr* + Br*", "rev-vdW-DF2": [-0.02, 0.38, 9.0, 9.7, 10.2], "r²SCAN+rVV10": [-0.15, 0.32, 9.6, 10.2, 10.6], "optB88-vdW": [-0.01, 0.38, 9.0, 9.7, 10.2], "RPBE": [-0.54, 0.0, 13.0, 13.1, 13.1], "bonds_at_the_saddle": "Nb–Br 3.42 Å", "log10_prefactor": 13.0}, {"step": "NbBr* → Nb* + Br*", "rev-vdW-DF2": [0.74, 1.02, 1.5, 3.4, 4.7], "r²SCAN+rVV10": [0.55, 1.09, 0.8, 2.8, 4.3], "optB88-vdW": [0.78, 1.05, 1.2, 3.2, 4.5], "RPBE": [0.98, 1.2, -0.4, 1.8, 3.4], "bonds_at_the_saddle": "Nb–Br 3.50 Å", "log10_prefactor": 12.4}, {"step": "Nb* → Nb(s)", "reaction_energy_eV": {"rev-vdW-DF2": -0.3, "r²SCAN+rVV10": 0.05, "optB88-vdW": -0.34, "RPBE": -0.16}}, {"step": "1/2 Nb(s) + Si* → 1/2 NbSi2(s)", "times": "2", "reaction_energy_eV": {"rev-vdW-DF2": -0.68, "r²SCAN+rVV10": -0.78, "optB88-vdW": -0.56, "RPBE": -0.66}}]}, {"dose": "SiCl4", "sum": "2 SiCl4(g) + 2 Br* → 2 SiBr* + 8 Cl*", "steps": [{"step": "SiCl4(g) → SiCl4*", "times": "2", "rev-vdW-DF2": [-0.41, 0.0, 4.8, 4.8, 4.7], "r²SCAN+rVV10": [-0.41, 0.0, 4.8, 4.8, 4.7], "optB88-vdW": [-0.52, 0.0, 4.8, 4.8, 4.7], "RPBE": [0.22, 0.22, -0.9, -0.2, 0.3]}, {"step": "SiCl4* → SiCl3* + Cl*", "times": "2", "rev-vdW-DF2": [-1.19, 0.45, 7.6, 8.4, 9.0], "r²SCAN+rVV10": [-1.1, 0.53, 6.7, 7.7, 8.4], "optB88-vdW": [-1.06, 0.5, 7.1, 8.0, 8.6], "RPBE": [-0.57, 0.76, 4.3, 5.7, 6.6], "bonds_at_the_saddle": "Si–Cl 2.17 Å", "log10_prefactor": 12.4}, {"step": "SiCl3* → SiCl2* + Cl*", "times": "2", "rev-vdW-DF2": [-0.39, 0.12, 11.2, 11.4, 11.6], "r²SCAN+rVV10": [-0.5, 0.15, 10.9, 11.1, 11.3], "optB88-vdW": [-0.38, 0.15, 10.9, 11.1, 11.3], "RPBE": [-0.44, 0.2, 10.4, 10.8, 11.0], "bonds_at_the_saddle": "Cl–Si 2.42 Å", "log10_prefactor": 12.5}, {"step": "SiCl2* + Br* → SiBrCl2*", "times": "2", "rev-vdW-DF2": [0.4, 0.56, 6.6, 7.6, 8.3], "r²SCAN+rVV10": [0.52, 0.7, 5.1, 6.4, 7.3], "optB88-vdW": [0.39, 0.55, 6.6, 7.7, 8.4], "RPBE": [0.46, 0.63, 5.8, 7.0, 7.8], "bonds_at_the_saddle": "Si–Br 3.14 Å", "log10_prefactor": 12.5}, {"step": "SiBrCl2* → SiBrCl* + Cl*", "times": "2", "rev-vdW-DF2": [-0.31, 0.2, 10.2, 10.6, 10.9], "r²SCAN+rVV10": [-0.41, 0.24, 9.9, 10.3, 10.6], "optB88-vdW": [-0.25, 0.23, 9.9, 10.3, 10.6], "RPBE": [-0.23, 0.27, 9.4, 9.9, 10.3], "bonds_at_the_saddle": "Cl–Si 2.41 Å", "log10_prefactor": 12.4}, {"step": "SiBrCl* → SiBr* + Cl*", "times": "2", "rev-vdW-DF2": [-0.91, 0.23, 10.0, 10.4, 10.7], "r²SCAN+rVV10": [-1.0, 0.3, 9.2, 9.8, 10.2], "optB88-vdW": [-0.84, 0.24, 9.9, 10.3, 10.6], "RPBE": [-0.85, 0.3, 9.2, 9.8, 10.1], "bonds_at_the_saddle": "Cl–Si 2.49 Å", "log10_prefactor": 12.4}]}, {"dose": "H2", "sum": "13/2 H2(g) + 2 SiBr* + 3 Br* + 8 Cl* → 5 HBr(g) + 8 HCl(g) + 2 Si*", "steps": [{"step": "H2(g) → H2*", "times": "13/2", "rev-vdW-DF2": [-0.23, 0.0, 5.5, 5.3, 5.2], "r²SCAN+rVV10": [-0.3, 0.0, 5.8, 5.7, 5.7], "optB88-vdW": [-0.16, 0.0, 4.9, 4.8, 4.7], "RPBE": [-0.02, 0.0, 3.3, 3.5, 3.6]}, {"step": "SiBr* → Br* + Si*", "times": "2", "note": "Its lowest proposed path had no saddle. Any further barrier is the height of a pose on that path over the lowest one.", "rev-vdW-DF2": [-0.17, 0.52, 7.1, 8.0, 8.7], "r²SCAN+rVV10": [-0.18, 0.72, 4.9, 6.3, 7.2], "optB88-vdW": [-0.22, 0.55, 6.8, 7.8, 8.5], "RPBE": [-0.07, 0.74, 4.8, 6.1, 7.1], "log10_prefactor": 12.6}, {"step": "H2* → 2 H*", "times": "13/2", "note": "Its top is the highest of several saddles.", "rev-vdW-DF2": [-0.68, 0.67, 6.6, 7.8, 8.7], "r²SCAN+rVV10": [-0.78, 0.73, 6.0, 7.3, 8.3], "optB88-vdW": [-0.68, 0.63, 7.0, 8.2, 9.1], "RPBE": [-0.61, 0.65, 6.8, 8.0, 8.9], "bonds_at_the_saddle": "H–H 0.77 Å", "log10_prefactor": 13.7}, {"step": "Br* + H* → HBr*", "times": "5", "rev-vdW-DF2": [1.76, 1.86, -5.9, -2.4, 0.0], "r²SCAN+rVV10": [1.94, 2.03, -7.7, -3.9, -1.3], "optB88-vdW": [1.72, 1.83, -5.6, -2.2, 0.2], "RPBE": [1.49, 1.62, -3.4, -0.4, 1.7], "bonds_at_the_saddle": "Br–H 1.50 Å", "log10_prefactor": 13.9}, {"step": "HBr* → HBr(g)", "times": "5", "rev-vdW-DF2": [0.26, 0.26, 11.9, 12.3, 12.5], "r²SCAN+rVV10": [0.28, 0.28, 11.8, 12.2, 12.4], "optB88-vdW": [0.3, 0.3, 11.6, 12.0, 12.3], "RPBE": [-0.04, 0.0, 13.0, 13.1, 13.1], "log10_prefactor": 14.6}, {"step": "Cl* + H* → HCl*", "times": "8", "rev-vdW-DF2": [1.67, 1.72, -4.6, -1.4, 0.9], "r²SCAN+rVV10": [1.86, 1.88, -6.3, -2.8, -0.3], "optB88-vdW": [1.62, 1.7, -4.4, -1.2, 1.0], "RPBE": [1.36, 1.48, -2.0, 0.8, 2.7], "bonds_at_the_saddle": "Cl–H 1.36 Å", "log10_prefactor": 13.7}, {"step": "HCl* → HCl(g)", "times": "8", "rev-vdW-DF2": [0.23, 0.23, 11.8, 12.1, 12.3], "r²SCAN+rVV10": [0.23, 0.23, 11.9, 12.1, 12.3], "optB88-vdW": [0.27, 0.27, 11.4, 11.8, 12.0], "RPBE": [-0.02, 0.0, 13.0, 13.1, 13.1], "log10_prefactor": 14.1}]}]}, "competing_reactions": {"fastest_steps_of_each_reactant_and_ligand": {"NbBr5*": [{"step": "NbBr5* → NbBr4* + Br*, with no saddle by assumption", "values": "as above"}, {"step": "NbBr5* → NbBr4* + Br*", "rev-vdW-DF2": [-0.97, 0.13, 11.3, 11.5, 11.7], "r²SCAN+rVV10": [-1.09, 0.11, 11.5, 11.7, 11.9], "optB88-vdW": [-0.92, 0.13, 11.3, 11.6, 11.7], "RPBE": [-1.0, 0.12, 11.5, 11.7, 11.8], "bonds_at_the_saddle": "Nb–Br 3.16 Å", "log10_prefactor": 12.7}, {"step": "NbBr5* + Si* → NbBr4* + SiBr*", "note": "In DFT further bonds parted beyond its top.", "rev-vdW-DF2": [-0.81, 0.44, 8.2, 9.0, 9.6], "r²SCAN+rVV10": [-0.91, 0.48, 7.8, 8.7, 9.3], "optB88-vdW": [-0.7, 0.51, 7.4, 8.3, 9.0], "RPBE": [-0.93, 0.52, 7.4, 8.3, 9.0], "bonds_at_the_saddle": "Nb–Br 3.48 Å, Br–Si 3.39 Å", "log10_prefactor": 12.9}, {"step": "NbBr5* → NbBr5(g)", "rev-vdW-DF2": [2.9, 2.9, -11.9, -6.7, -3.1], "r²SCAN+rVV10": [2.97, 2.97, -12.7, -7.4, -3.7], "optB88-vdW": [2.74, 2.74, -10.2, -5.3, -1.9], "RPBE": [1.08, 1.08, 7.4, 9.2, 10.5], "log10_prefactor": 18.7}], "SiCl4*": [{"step": "SiCl4* → SiCl4(g)", "rev-vdW-DF2": [0.41, 0.41, 12.0, 12.5, 12.9], "r²SCAN+rVV10": [0.41, 0.41, 11.9, 12.5, 12.8], "optB88-vdW": [0.52, 0.52, 10.8, 11.6, 12.1], "RPBE": [-0.22, 0.0, 13.0, 13.1, 13.1], "log10_prefactor": 16.1}, {"step": "SiCl4* → SiCl3* + Cl*", "values": "as above"}], "H2*": [{"step": "H2* → H2(g)", "rev-vdW-DF2": [0.23, 0.23, 13.0, 13.1, 13.1], "r²SCAN+rVV10": [0.3, 0.3, 12.4, 12.8, 13.1], "optB88-vdW": [0.16, 0.16, 13.0, 13.1, 13.1], "RPBE": [0.02, 0.02, 13.0, 13.1, 13.1], "log10_prefactor": 15.1}, {"step": "H2* → 2 H*", "values": "as above"}, {"step": "H2* + Br* → HBr* + H*", "rev-vdW-DF2": [1.09, 1.46, -1.4, 1.1, 3.0], "r²SCAN+rVV10": [1.16, 1.52, -2.1, 0.6, 2.5], "optB88-vdW": [1.04, 1.44, -1.2, 1.3, 3.1], "RPBE": [0.88, 1.45, -1.3, 1.3, 3.1], "bonds_at_the_saddle": "H–H 1.31 Å, H–Br 1.55 Å", "log10_prefactor": 14.0}]}, "the_precursor_alone": {"about": "One dose and purge of the precursor on the clean face at 400 °C, in rev-vdW-DF2's simulation.", "gases_given_off_less_taken_up_per_nm2": {"NbBr4(g)": 230, "NbBr5(g)": -230, "Br2(g)": 87, "SiBr2(g)": 6.0, "SiBr4(g)": 4.0, "Br(g)": 0.072}, "left_on_each_nm2": {"Br*": 6.5}, "doubt": "For its gases to leave at 400 °C, the model's crowding has to weaken their binding: Br2's by at least 1.8 eV. On a real face they may stay, or react in another way.", "one_of_its_routes": "NbBr5(g) → NbBr4(g) + 1/2 Br2(g)", "steps": [{"step": "NbBr5(g) → NbBr5*", "values": "as above"}, {"step": "NbBr5* → NbBr4* + Br*, with no saddle by assumption", "values": "as above"}, {"step": "NbBr4* → NbBr4(g)", "rev-vdW-DF2": [3.36, 3.36, -16.3, -10.3, -6.1], "r²SCAN+rVV10": [3.32, 3.32, -15.8, -9.9, -5.7], "optB88-vdW": [3.16, 3.16, -14.2, -8.5, -4.6], "RPBE": [1.64, 1.64, 2.0, 4.8, 6.8], "log10_prefactor": 19.3}, {"step": "2 Br* → Br2(g)", "times": "1/2", "note": "No minimum was found for Br2*, whose pieces stand for it.", "rev-vdW-DF2": [4.04, 4.04, -26.6, -19.3, -14.2], "r²SCAN+rVV10": [4.4, 4.4, -30.5, -22.5, -16.9], "optB88-vdW": [4.01, 4.01, -26.3, -19.0, -13.9], "RPBE": [3.23, 3.23, -18.0, -12.2, -8.1], "log10_prefactor": 16.2}]}, "by_thermodynamics": {"about": "Each reactant's most favourable overall reaction by itself or with the film, whatever its rate, among the calculated solids and this network's gases, by rev-vdW-DF2's free energy at 300 °C.", "NbBr5": {"reaction": "1.321 NbSi2(s) + NbBr5(g) → 0.4643 Nb5Si3(s) + 5/4 SiBr4(g)", "electronic energy, and free energy at 200, 300 and 400 °C with each gas at 1 bar, in eV": {"rev-vdW-DF2": [-0.17, -0.28, -0.3, -0.32], "r²SCAN+rVV10": [-0.36, -0.48, -0.5, -0.52], "optB88-vdW": [-0.18, -0.3, -0.32, -0.34], "RPBE": [-0.28, -0.39, -0.41, -0.43]}, "agreement": "The functionals agree on the sign at 300 °C, where they differ by up to 0.20 eV, or 52% of its mean size."}, "SiCl4": "none", "H2": "none"}, "decomposition_in_the_gas": {"method": "Single points in Gaussian bases in our DFT code, on PBE0-D3(BJ) structures, for the single steps that a search with the learned potential OrbMol-v2 found likeliest. Saddles have transition-state theory's rates, and bonds that break without one a ceiling, from rejoining at every collision. The rates are for 10 Pa of the vapour in 100 Pa of N2, and are forward ones alone, so less is lost where the products rejoin. Surfaces, chains and routes of several steps aren't counted, and can be far faster. Against 5 measured rates of silanes' and aluminium alkyls' eliminations at high pressure, the rates were off by a mean factor of 18.1 in ωB97M-V, 19.8 in PBE0-D3(BJ) and 86.0 in r²SCAN-D4. As free-energy barriers, in ωB97M-V, 8 differences between them of over 0.2 eV (0.68 on average) were 29% off, and 100% had the right sign. So ωB97M-V missed our pass mark (tenfold, with differences under 50% off and 85% right in sign). No transition metal's rate was checked, nor the slowing at low pressure. These rates aren't in the simulation.", "NbBr5": {"fastest_at_400_°C": "NbBr5 → NbBr4 + Br", "doubts": ["Some of these results are doubtful; see the notes after them."], "log10 of a ceiling on the calculated channels' forward rate per second at 200, 300 and 400 °C": {"ωB97M-V": [-3.3, -0.5, 1.4], "PBE0-D3(BJ)": [-6.2, -2.6, -0.3], "r²SCAN-D4": [-8.3, -4.1, -1.5], "ωB97M(2)": [-6.5, -2.8, -0.4], "CCSD(T)": [-5.9, -2.4, -0.1]}, "notes_on_the_results": {"doubts": ["ωB97M-V's energy of NbBr5 → NbBr4 + Br is 27 kJ/mol below CCSD(T)'s 224 (both electronic), so the main value is unsure."]}}, "SiCl4": {"fastest_at_400_°C": "SiCl4 → SiCl3 + Cl", "log10 of a ceiling on the calculated channels' forward rate per second at 200, 300 and 400 °C": {"ωB97M-V": [-33.7, -25.2, -19.3], "PBE0-D3(BJ)": [-31.8, -23.6, -18.0], "r²SCAN-D4": [-31.6, -23.5, -17.9], "ωB97M(2)": [-33.3, -24.9, -19.1], "CCSD(T)": [-32.7, -24.4, -18.6]}}, "H2": {"fastest_at_400_°C": "H2 → 2 H", "log10 of a ceiling on the calculated channels' forward rate per second at 200, 300 and 400 °C": {"ωB97M-V": [-39.8, -31.6, -25.8], "PBE0-D3(BJ)": [-38.0, -30.1, -24.5], "r²SCAN-D4": [-39.4, -31.3, -25.6], "ωB97M(2)": [-39.8, -31.6, -25.8], "CCSD(T)": [-40.2, -31.9, -26.1]}}}}, "simulated_growth": {"about": "Simulated every 25 °C. Growth is the metal's atoms a nm² in the last cycle, and counts from 0.15. It's unlimited, as in chemical vapour deposition, if it's over 30 or if a dose of the precursor by itself still deposits over a quarter as much after 200 to 1,900 s of it, on the shared steps, which lack any traps or routes that this cycle's add. That deposit may then still be changing, by tenfold or more. What one reactant deposits otherwise is named at about that share, and etching is a net loss of the metal. Such rates assume an endless supply of gas. Self-limited growth needn't be saturated, since the cycle may clear the residues that stop a reactant by itself. A window is where growth is self-limited, the metal's share of the deposit is within 9 at.% of the film's, the precursor doesn't go on depositing with its residues, and no foreign solid is named. One is named only if it's favoured at the end of every dose (in unlimited growth, of the precursor's), among the elements and the incomplete set of compounds, nearly all binary, that were calculated. The face also has to hold over one atom a nm² of each of its foreign elements, even if only in whole ligands, so a solid may be favoured within a window too. Of several, the one that gains most for each of its atoms is named, though another may be more stable. All four functionals put every checked deposition from a halide, a carbonyl or RuO4 too far uphill, by about half of its enthalpy's mean size, so a lack of growth, or etching, may be false even where they agree.", "doubt": "NbBr4 leaves as fast as its vapour pressure in the model allows at 50 °C in rev-vdW-DF2; 50 °C in r²SCAN+rVV10; 100 to 125 °C in optB88-vdW. That rate is an upper bound, and the pressure can be several powers of ten off, so any etching, onset or end of growth there is unsure. In rev-vdW-DF2 at 200 to 400 °C a dose converts or removes nearly all of the main solid in the one layer within reach, so with a deeper reach it might go on. Near or below the simulated amounts of Br*, DFT's layers rebuild the face or react, so their saturation is unsure, and a real face may go on reacting.", "rev-vdW-DF2": {"outcomes": {"50 °C": "no growth of NbSi2", "75 to 100 °C": "no growth of NbSi2, with solid Nb3Br8 favoured", "125 to 150 °C": "etching, with solid Nb3Br8 favoured", "175 °C": "etching", "200 to 650 °C": "etching; a dose converts or removes nearly all of the main solid within reach, so the amounts may depend on that assumed depth"}, "°C": [100, 150, 200, 250, 300, 350, 400], "Nb in a cycle": [-0.064, -0.54, -2.3, -5.0, -5.0, -5.0, -5.0], "Si in a cycle": [-0.13, -1.1, -4.6, -10, -10, -10, -10], "Nb from the precursor alone": [0, "etches all within reach", "etches all within reach", "etches all within reach", "etches all within reach", "etches all within reach", "etches all within reach"], "at_100_°C_where_the_cycles_give_no_growth": {"left_on_each_nm2": {"Br*": 6.8, "SiBr3*": 3.0, "H*": 2.0, "NbCl*": 0.11}}}, "r²SCAN+rVV10": {"outcomes": {"50 to 125 °C": "no growth of NbSi2, with solid Nb3Br8 favoured", "150 °C": "etching, with solid Nb3Br8 favoured", "175 to 200 °C": "etching", "225 to 650 °C": "etching; a dose converts or removes nearly all of the main solid within reach, so the amounts may depend on that assumed depth"}, "°C": [100, 150, 200, 250, 300, 350, 400], "Nb in a cycle": [-0.011, -0.21, -0.96, -4.5, -5.0, -5.0, -5.0], "Si in a cycle": [-0.022, -0.42, -1.9, -9.0, -10, -10, -10], "Nb from the precursor alone": [0, -0.063, "etches all within reach", "etches all within reach", "etches all within reach", "etches all within reach", "etches all within reach"], "still_changing_in_the_last_cycle": "125 °C", "at_125_°C_where_the_cycles_give_no_growth": {"left_on_each_nm2": {"Br*": 7.5, "NbCl*": 4.6, "H*": 2.1, "Cl*": 0.22}}}, "optB88-vdW": {"outcomes": {"50 to 100 °C": "no growth of NbSi2", "125 °C": "no growth of NbSi2, with solid Nb3Br8 favoured", "150 °C": "etching, with solid Nb3Br8 favoured", "175 °C": "etching", "200 to 650 °C": "etching; a dose converts or removes nearly all of the main solid within reach, so the amounts may depend on that assumed depth"}, "°C": [100, 150, 200, 250, 300, 350, 400], "Nb in a cycle": [0, -0.31, -2.7, -4.9, -5.0, -5.0, -5.0], "Si in a cycle": [-0.038, -0.61, -5.5, -9.9, -10, -10, -10], "Nb from the precursor alone": [0, "etches all within reach", "etches all within reach", "etches all within reach", "etches all within reach", "etches all within reach", "etches all within reach"], "still_changing_in_the_last_cycle": "125 °C", "where_the_film_loses_almost_only_Si,_which_can't_last": "100 °C", "at_125_°C_where_the_cycles_give_no_growth": {"left_on_each_nm2": {"Br*": 6.5, "NbCl*": 2.2, "H*": 2.0, "NbCl3*": 1.1}}}, "RPBE": {"outcomes": {"50 to 100 °C": "no growth of NbSi2", "125 to 150 °C": "etching", "175 to 650 °C": "etching; a dose converts or removes nearly all of the main solid within reach, so the amounts may depend on that assumed depth"}, "°C": [100, 150, 200, 250, 300, 350, 400], "Nb in a cycle": [-0.14, -1.3, -4.1, -5.0, -5.0, -5.0, -5.0], "Si in a cycle": [-0.29, -2.7, -8.3, -10, -10, -10, -10], "Nb from the precursor alone": ["etches all within reach", "etches all within reach", "etches all within reach", "etches all within reach", "etches all within reach", "etches all within reach", "etches all within reach"], "at_100_°C_where_the_cycles_give_no_growth": {"left_on_each_nm2": {"SiBr*": 6.3, "Br*": 5.3, "H*": 0.074}}}, "rev-vdW-DF2, if every adsorbate crowds every other": {"50 °C": "no growth of NbSi2", "75 to 175 °C": "no growth of NbSi2, with solid Nb3Br8 favoured", "200 to 250 °C": "etching", "275 to 650 °C": "etching; a dose converts or removes nearly all of the main solid within reach, so the amounts may depend on that assumed depth"}, "rev-vdW-DF2, if a metal atom can join or leave the film with one halogen, as at a kink": {"50 to 75 °C": "no growth of NbSi2", "100 to 125 °C": "etching", "150 to 650 °C": "etching; a dose converts or removes nearly all of the main solid within reach, so the amounts may depend on that assumed depth"}}, "one_simulated_cycle": {"about": "Cycle 6 of rev-vdW-DF2's simulation at 400 °C, on each nm². Only the largest amounts are given.", "doses": [{"dose": "NbBr5", "gases_given_off_less_taken_up": {"NbBr4(g)": 230, "NbBr5(g)": -230, "Br2(g)": 87, "SiBr2(g)": 6.8, "SiBr4(g)": 3.6, "Br(g)": 0.072}, "left_after_its_purge": {"Br*": 6.5, "Cl*": 0.46}, "change_in_solids": {"NbSi2(s)": -5.0}}, {"dose": "SiCl4", "gases_given_off_less_taken_up": {"SiCl4(g)": -1.0, "SiBr2(g)": 0.5, "SiCl2(g)": 0.1}, "left_after_its_purge": {"Br*": 5.2, "Cl*": 4.4, "SiBr*": 0.27, "Si*": 0.089, "SiCl*": 0.073}, "change_in_solids": {}}, {"dose": "H2", "gases_given_off_less_taken_up": {"HCl(g)": 4.0, "H2(g)": -3.1, "HBr(g)": 2.2}, "left_after_its_purge": {"Br*": 3.3, "Cl*": 0.47, "Si*": 0.43}, "change_in_solids": {}}]}, "simulated_window_up_to_400_°C": {"rev-vdW-DF2": "none", "r²SCAN+rVV10": "none", "optB88-vdW": "none", "RPBE": "none", "agreement": "No functional has one.", "rev-vdW-DF2, if every adsorbate crowds every other": "none", "rev-vdW-DF2, if a metal atom can join or leave the film with one halogen, as at a kink": "none"}}